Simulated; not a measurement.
{"formula": "CaAcAsTe", "space_group": "R3m", "property": "electric field gradients and quadrupole couplings", "method": {"name": "r²SCAN+rVV10", "program": "dft", "known_error": "In our tests on 74 crystals, 83 quadrupole couplings of various elements lay typically 10% from the measured ones, and within 25% four times in five, though small ones can be far off."}, "notes": ["The gradients are for atoms at rest. Vzz is the tensor's principal value of largest size. A coupling is the size of eQVzz/h, for the isotope's tabulated quadrupole moment Q (Stone, IAEA, INDC(NDS)-0833, 2021).", "Spin–orbit coupling is left out, which can move the gradients at and beside Te. In our tests it moved some heavy elements' by next to nothing, and Bi's in Bi₂Se₃ by over half.", "We haven't compared a gradient at Ac with measurement, so the known error doesn't cover it.", "The remaining notes are on the crystal's structure and ground state.", "Without spin–orbit coupling, a narrow gap in r²SCAN+rVV10 of a compound of Sb, Te, Hg or Tl can be too wide as well as too narrow.", "With spin–orbit coupling a gap in r²SCAN+rVV10 is usually too narrow, so it needn't be nearer the real one than the gap without."], "values": {"sites": {"Ca": {"Vzz_1e21_V_per_m2": 0.15, "asymmetry": 0.0, "isotope": "43Ca", "quadrupole_coupling_size_MHz": 0.148, "highest_NQR_line_MHz": 0.032}, "Ac": {"Vzz_1e21_V_per_m2": 3.46, "asymmetry": 0.0}, "As": {"Vzz_1e21_V_per_m2": 1.36, "asymmetry": 0.0, "Vzz_axis": "along c", "isotope": "75As", "quadrupole_coupling_size_MHz": 10.3, "highest_NQR_line_MHz": 5.13}, "Te": {"Vzz_1e21_V_per_m2": 0.72, "asymmetry": 0.0}}}, "structure": {"cell": {"a": 4.526, "c": 22.117}, "sites": [["Ca", "3a", 0, 0, 0], ["Ac", "3a", 0, 0, 0.4823], ["As", "3a", 0, 0, 0.7405], ["Te", "3a", 0, 0, 0.2477]], "relaxed_in": "r²SCAN+rVV10", "starting_structure": "a calculated one from the Alexandria database"}, "ground_state": {"method": "r²SCAN+rVV10", "program": "dft", "energy_above_hull_meV_per_atom": 49, "magnetic_order": "none"}, "notes_on_the_results": {"notes": ["By Löwdin's projections, As's p orbital along the axis of Vzz holds 1.35 electrons, and the two across it 1.35 each on average. These counts move charge from anions to cations, so they compare only between sites with like neighbours, and to about 0.03 electron. In our tests an imbalance of under 0.2 electron followed the gradient poorly."]}, "run_times": {"this_property": ["r²SCAN+rVV10 single point with electric field gradients (4 atoms, 256 k-points): 28 s on 4 vCPUs (Intel Xeon).", "r²SCAN+rVV10 single point (4 atoms, 256 k-points): 28 s on 4 vCPUs (Intel Xeon).", "Together these used 3.7 vCPU-minutes."]}}